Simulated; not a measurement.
{"series": "on α-cristobalite SiO₂(101) with 4.9 single silanols per nm²: first InMe₃ binds at O–H and loses Me as CH₄; and in this step the radical R takes a hydrogen from the grafted group's Me", "what_changes": "the radical R", "about": "These values are gathered from the members' own records, and the series may have further members that aren't given here. A pair of members is compared in the methods that have both. The methods disagree on it if two put it in opposite orders, each by more than any stated margin, and it's otherwise too close to tell if one is within that margin. Signs are counted likewise. A percentage is null where the mean size is within the margin. Agreement between methods doesn't show that they're right.", "quantities": [{"quantity": "the barrier from the lowest earlier minimum on the surface to the saddle, in eV", "methods_and_checks": [{"for": ["H", "NH₂", "O"], "about": "Plane-wave PAW DFT on slabs in VASP 6.6.1, with no zero-point terms. A learned potential proposed the structures, r²SCAN+rVV10 converged them, and any other method is a single point on those. This sort of step hasn't been checked against measurements. Where 17 of our saddles' energies from the gas were set against experiments, mostly for small molecules on silicon and metals, r²SCAN+rVV10 was off by 0.38 eV on average (70% of their mean size), and too low in 16. On the same structures the error was 0.30 eV (55%) in rev-vdW-DF2, 0.28 eV (51%) in RPBE. These checks, and any counts of repeated searches, are from calculations in our DFT code, another code. On our DFT code's structures for 81 cases, VASP's barriers and energies differed from that code's by a mean 0.016 eV in r²SCAN+rVV10 (1.4% of their mean size), by 0.009 eV or less in HSE06-D3(BJ) and RPBE (under 1%), and by 0.031 eV in rev-vdW-DF2 (3%). In the 38 quickest of 64 cases that were repeated whole, r²SCAN+rVV10's values differed by a median 0.013 eV (1%). But three of those searches ended with another path or site, and had values up to fourfold, or 1.5 eV, apart. RPBE has no dispersion term, so can put a state that dispersion binds, as it does a large adsorbed molecule, far too high. The methods' agreement is therefore also counted without it."}, {"for": ["OH"], "about": "Plane-wave PAW DFT on slabs in VASP 6.6.1, with no zero-point terms. A learned potential proposed the structures, r²SCAN+rVV10 converged them, and any other method is a single point on those. This sort of step hasn't been checked against measurements. Where 17 of our saddles' energies from the gas were set against experiments, mostly for small molecules on silicon and metals, r²SCAN+rVV10 was off by 0.38 eV on average (70% of their mean size), and too low in 16. On the same structures the error was 0.30 eV (55%) in rev-vdW-DF2, 0.28 eV (51%) in RPBE. These checks, and any counts of repeated searches, are from calculations in our DFT code, another code. On our DFT code's structures for 81 cases, VASP's barriers and energies differed from that code's by a mean 0.016 eV in r²SCAN+rVV10 (1.4% of their mean size), by 0.009 eV or less in HSE06-D3(BJ) and RPBE (under 1%), and by 0.031 eV in rev-vdW-DF2 (3%). In the 38 quickest of 64 cases that were repeated whole, r²SCAN+rVV10's values differed by a median 0.013 eV (1%). But three of those searches ended with another path or site, and had values up to fourfold, or 1.5 eV, apart. RPBE has no dispersion term, so can put a state that dispersion binds, as it does a large adsorbed molecule, far too high. The methods' agreement is therefore also counted without it. A value “on a cluster” is a hybrid's on the slab, corrected to the named method on a cluster that is cut from it, and so isn't independent of that hybrid's."}], "members": [{"member": "H", "note": "Its radical was aimed by rule, with no wider search.", "r²SCAN+rVV10": 0.24, "HSE06-D3(BJ)": 0.37, "rev-vdW-DF2": 0.18, "RPBE": 0.26}, {"member": "NH₂", "note": "Its own record lists a doubt. Its radical was aimed by rule, with no wider search. It takes a hydrogen bond from an OH neither at the path's start nor at its top saddle.", "r²SCAN+rVV10": 0.41, "HSE06-D3(BJ)": 0.43, "rev-vdW-DF2": 0.23, "RPBE": 0.15}, {"member": "O", "note": "Its radical was aimed by rule, with no wider search.", "r²SCAN+rVV10": 0.13, "HSE06-D3(BJ)": 0.17, "rev-vdW-DF2": 0.14, "RPBE": 0.15}, {"member": "OH", "note": "Its own record lists a doubt. It counts from the gas bound at another site.", "r²SCAN+rVV10": 1.21, "HSE06-D3(BJ)": 1.28, "rev-vdW-DF2": 1.02, "RPBE": 1.42, "ωB97M-V on a cluster": 1.45}], "agreement": {"margin": 0.03, "all methods but RPBE and ωB97M-V on a cluster": {"on_each_member's_sign": {"agree": 4, "disagree": 0}, "on_each_pair's_order": {"agree": 6, "disagree": 0}}, "all methods": {"on_each_member's_sign": {"agree": 4, "disagree": 0}, "on_each_pair's_order": {"agree": 4, "disagree": 1, "too_close_to_tell": 1}}, "HSE06-D3(BJ) against r²SCAN+rVV10": {"on_each_member's_sign": {"agree": 4, "disagree": 0}, "on_each_pair's_order": {"agree": 6, "disagree": 0}, "mean_difference": 0.065, "mean_absolute_difference_as_percent_of_the_mean_size": 13.1, "mean_absolute_difference_in_changes_between_members_as_percent_of_their_mean_size": 10.6}, "rev-vdW-DF2 against r²SCAN+rVV10": {"on_each_member's_sign": {"agree": 4, "disagree": 0}, "on_each_pair's_order": {"agree": 6, "disagree": 0}, "mean_difference": -0.105, "mean_absolute_difference_as_percent_of_the_mean_size": 22.1, "mean_absolute_difference_in_changes_between_members_as_percent_of_their_mean_size": 21.1}, "RPBE against r²SCAN+rVV10": {"on_each_member's_sign": {"agree": 4, "disagree": 0}, "on_each_pair's_order": {"agree": 4, "disagree": 1, "too_close_to_tell": 1}, "mean_difference": -0.0025, "mean_absolute_difference_as_percent_of_the_mean_size": 25.6, "mean_absolute_difference_in_changes_between_members_as_percent_of_their_mean_size": 41.3}}}, {"quantity": "the largest rise on the whole way from the reactants to the products, any desorption included, in eV", "methods_and_checks": [{"for": ["H", "NH₂", "O"], "about": "Plane-wave PAW DFT on slabs in VASP 6.6.1, with no zero-point terms. A learned potential proposed the structures, r²SCAN+rVV10 converged them, and any other method is a single point on those. This sort of step hasn't been checked against measurements. Where 17 of our saddles' energies from the gas were set against experiments, mostly for small molecules on silicon and metals, r²SCAN+rVV10 was off by 0.38 eV on average (70% of their mean size), and too low in 16. On the same structures the error was 0.30 eV (55%) in rev-vdW-DF2, 0.28 eV (51%) in RPBE. These checks, and any counts of repeated searches, are from calculations in our DFT code, another code. On our DFT code's structures for 81 cases, VASP's barriers and energies differed from that code's by a mean 0.016 eV in r²SCAN+rVV10 (1.4% of their mean size), by 0.009 eV or less in HSE06-D3(BJ) and RPBE (under 1%), and by 0.031 eV in rev-vdW-DF2 (3%). In the 38 quickest of 64 cases that were repeated whole, r²SCAN+rVV10's values differed by a median 0.013 eV (1%). But three of those searches ended with another path or site, and had values up to fourfold, or 1.5 eV, apart. RPBE has no dispersion term, so can put a state that dispersion binds, as it does a large adsorbed molecule, far too high. The methods' agreement is therefore also counted without it."}, {"for": ["OH"], "about": "Plane-wave PAW DFT on slabs in VASP 6.6.1, with no zero-point terms. A learned potential proposed the structures, r²SCAN+rVV10 converged them, and any other method is a single point on those. This sort of step hasn't been checked against measurements. Where 17 of our saddles' energies from the gas were set against experiments, mostly for small molecules on silicon and metals, r²SCAN+rVV10 was off by 0.38 eV on average (70% of their mean size), and too low in 16. On the same structures the error was 0.30 eV (55%) in rev-vdW-DF2, 0.28 eV (51%) in RPBE. These checks, and any counts of repeated searches, are from calculations in our DFT code, another code. On our DFT code's structures for 81 cases, VASP's barriers and energies differed from that code's by a mean 0.016 eV in r²SCAN+rVV10 (1.4% of their mean size), by 0.009 eV or less in HSE06-D3(BJ) and RPBE (under 1%), and by 0.031 eV in rev-vdW-DF2 (3%). In the 38 quickest of 64 cases that were repeated whole, r²SCAN+rVV10's values differed by a median 0.013 eV (1%). But three of those searches ended with another path or site, and had values up to fourfold, or 1.5 eV, apart. RPBE has no dispersion term, so can put a state that dispersion binds, as it does a large adsorbed molecule, far too high. The methods' agreement is therefore also counted without it. A value “on a cluster” is a hybrid's on the slab, corrected to the named method on a cluster that is cut from it, and so isn't independent of that hybrid's."}], "members": [{"member": "H", "note": "Its radical was aimed by rule, with no wider search.", "r²SCAN+rVV10": 0.24, "HSE06-D3(BJ)": 0.39, "rev-vdW-DF2": 0.18, "RPBE": 0.3}, {"member": "NH₂", "note": "Its own record lists a doubt. Its radical was aimed by rule, with no wider search. It takes a hydrogen bond from an OH neither at the path's start nor at its top saddle.", "r²SCAN+rVV10": 0.41, "HSE06-D3(BJ)": 0.43, "rev-vdW-DF2": 0.23, "RPBE": 0.29}, {"member": "O", "note": "Its radical was aimed by rule, with no wider search.", "r²SCAN+rVV10": 0.33, "HSE06-D3(BJ)": 0.29, "rev-vdW-DF2": 0.48, "RPBE": 0.18}, {"member": "OH", "note": "Its own record lists a doubt. It counts from the gas bound at another site.", "r²SCAN+rVV10": 1.21, "HSE06-D3(BJ)": 1.28, "rev-vdW-DF2": 1.02, "RPBE": 1.42, "ωB97M-V on a cluster": 1.45}], "agreement": {"margin": 0.03, "all methods but RPBE and ωB97M-V on a cluster": {"on_each_member's_sign": {"agree": 4, "disagree": 0}, "on_each_pair's_order": {"agree": 4, "disagree": 2}}, "all methods": {"on_each_member's_sign": {"agree": 4, "disagree": 0}, "on_each_pair's_order": {"agree": 3, "disagree": 2, "too_close_to_tell": 1}}, "HSE06-D3(BJ) against r²SCAN+rVV10": {"on_each_member's_sign": {"agree": 4, "disagree": 0}, "on_each_pair's_order": {"agree": 5, "disagree": 1}, "mean_difference": 0.05, "mean_absolute_difference_as_percent_of_the_mean_size": 12.8, "mean_absolute_difference_in_changes_between_members_as_percent_of_their_mean_size": 20.7}, "rev-vdW-DF2 against r²SCAN+rVV10": {"on_each_member's_sign": {"agree": 4, "disagree": 0}, "on_each_pair's_order": {"agree": 5, "disagree": 1}, "mean_difference": -0.07, "mean_absolute_difference_as_percent_of_the_mean_size": 26.5, "mean_absolute_difference_in_changes_between_members_as_percent_of_their_mean_size": 38.1}, "RPBE against r²SCAN+rVV10": {"on_each_member's_sign": {"agree": 4, "disagree": 0}, "on_each_pair's_order": {"agree": 4, "disagree": 1, "too_close_to_tell": 1}, "mean_difference": 0.0, "mean_absolute_difference_as_percent_of_the_mean_size": 24.7, "mean_absolute_difference_in_changes_between_members_as_percent_of_their_mean_size": 42.1}}}, {"quantity": "the saddle's energy from the gas, in eV", "methods_and_checks": [{"for": ["H", "NH₂", "O"], "about": "Plane-wave PAW DFT on slabs in VASP 6.6.1, with no zero-point terms. A learned potential proposed the structures, r²SCAN+rVV10 converged them, and any other method is a single point on those. This sort of step hasn't been checked against measurements. Where 17 of our saddles' energies from the gas were set against experiments, mostly for small molecules on silicon and metals, r²SCAN+rVV10 was off by 0.38 eV on average (70% of their mean size), and too low in 16. On the same structures the error was 0.30 eV (55%) in rev-vdW-DF2, 0.28 eV (51%) in RPBE. These checks, and any counts of repeated searches, are from calculations in our DFT code, another code. On our DFT code's structures for 81 cases, VASP's barriers and energies differed from that code's by a mean 0.016 eV in r²SCAN+rVV10 (1.4% of their mean size), by 0.009 eV or less in HSE06-D3(BJ) and RPBE (under 1%), and by 0.031 eV in rev-vdW-DF2 (3%). In the 38 quickest of 64 cases that were repeated whole, r²SCAN+rVV10's values differed by a median 0.013 eV (1%). But three of those searches ended with another path or site, and had values up to fourfold, or 1.5 eV, apart. RPBE has no dispersion term, so can put a state that dispersion binds, as it does a large adsorbed molecule, far too high. The methods' agreement is therefore also counted without it."}, {"for": ["OH"], "about": "Plane-wave PAW DFT on slabs in VASP 6.6.1, with no zero-point terms. A learned potential proposed the structures, r²SCAN+rVV10 converged them, and any other method is a single point on those. This sort of step hasn't been checked against measurements. Where 17 of our saddles' energies from the gas were set against experiments, mostly for small molecules on silicon and metals, r²SCAN+rVV10 was off by 0.38 eV on average (70% of their mean size), and too low in 16. On the same structures the error was 0.30 eV (55%) in rev-vdW-DF2, 0.28 eV (51%) in RPBE. These checks, and any counts of repeated searches, are from calculations in our DFT code, another code. On our DFT code's structures for 81 cases, VASP's barriers and energies differed from that code's by a mean 0.016 eV in r²SCAN+rVV10 (1.4% of their mean size), by 0.009 eV or less in HSE06-D3(BJ) and RPBE (under 1%), and by 0.031 eV in rev-vdW-DF2 (3%). In the 38 quickest of 64 cases that were repeated whole, r²SCAN+rVV10's values differed by a median 0.013 eV (1%). But three of those searches ended with another path or site, and had values up to fourfold, or 1.5 eV, apart. RPBE has no dispersion term, so can put a state that dispersion binds, as it does a large adsorbed molecule, far too high. The methods' agreement is therefore also counted without it. A value “on a cluster” is a hybrid's on the slab, corrected to the named method on a cluster that is cut from it, and so isn't independent of that hybrid's."}], "members": [{"member": "H", "note": "Its radical was aimed by rule, with no wider search.", "r²SCAN+rVV10": 0.22, "HSE06-D3(BJ)": 0.39, "rev-vdW-DF2": 0.17, "RPBE": 0.3}, {"member": "NH₂", "note": "Its own record lists a doubt. Its radical was aimed by rule, with no wider search. It takes a hydrogen bond from an OH neither at the path's start nor at its top saddle.", "r²SCAN+rVV10": 0.16, "HSE06-D3(BJ)": 0.21, "rev-vdW-DF2": 0.02, "RPBE": 0.29}, {"member": "O", "note": "Its radical was aimed by rule, with no wider search.", "r²SCAN+rVV10": -0.3, "HSE06-D3(BJ)": -0.04, "rev-vdW-DF2": -0.41, "RPBE": -0.19}, {"member": "OH", "note": "Its own record lists a doubt.", "r²SCAN+rVV10": -0.52, "HSE06-D3(BJ)": -0.23, "rev-vdW-DF2": -0.63, "RPBE": -0.01, "ωB97M-V on a cluster": -0.09}], "agreement": {"margin": 0.03, "all methods but RPBE and ωB97M-V on a cluster": {"on_each_member's_sign": {"agree": 3, "disagree": 0, "too_close_to_tell": 1}, "on_each_pair's_order": {"agree": 6, "disagree": 0}}, "all methods": {"on_each_member's_sign": {"agree": 2, "disagree": 0, "too_close_to_tell": 2}, "on_each_pair's_order": {"agree": 4, "disagree": 1, "too_close_to_tell": 1}}, "HSE06-D3(BJ) against r²SCAN+rVV10": {"on_each_member's_sign": {"agree": 4, "disagree": 0}, "on_each_pair's_order": {"agree": 6, "disagree": 0}, "mean_difference": 0.193, "mean_absolute_difference_as_percent_of_the_mean_size": 64.2, "mean_absolute_difference_in_changes_between_members_as_percent_of_their_mean_size": 30.2}, "rev-vdW-DF2 against r²SCAN+rVV10": {"on_each_member's_sign": {"agree": 3, "disagree": 0, "too_close_to_tell": 1}, "on_each_pair's_order": {"agree": 6, "disagree": 0}, "mean_difference": -0.102, "mean_absolute_difference_as_percent_of_the_mean_size": 34.2, "mean_absolute_difference_in_changes_between_members_as_percent_of_their_mean_size": 10.1}, "RPBE against r²SCAN+rVV10": {"on_each_member's_sign": {"agree": 3, "disagree": 0, "too_close_to_tell": 1}, "on_each_pair's_order": {"agree": 4, "disagree": 1, "too_close_to_tell": 1}, "mean_difference": 0.207, "mean_absolute_difference_as_percent_of_the_mean_size": 69.2, "mean_absolute_difference_in_changes_between_members_as_percent_of_their_mean_size": 48.9}}}, {"quantity": "the adsorption energy, in eV", "methods_and_checks": [{"for": ["H", "NH₂", "O"], "about": "Plane-wave PAW DFT on slabs in VASP 6.6.1, with no zero-point terms. A learned potential proposed the structures, r²SCAN+rVV10 converged them, and any other method is a single point on those. This sort of step hasn't been checked against measurements. Where 17 of our saddles' energies from the gas were set against experiments, mostly for small molecules on silicon and metals, r²SCAN+rVV10 was off by 0.38 eV on average (70% of their mean size), and too low in 16. On the same structures the error was 0.30 eV (55%) in rev-vdW-DF2, 0.28 eV (51%) in RPBE. These checks, and any counts of repeated searches, are from calculations in our DFT code, another code. On our DFT code's structures for 81 cases, VASP's barriers and energies differed from that code's by a mean 0.016 eV in r²SCAN+rVV10 (1.4% of their mean size), by 0.009 eV or less in HSE06-D3(BJ) and RPBE (under 1%), and by 0.031 eV in rev-vdW-DF2 (3%). In the 38 quickest of 64 cases that were repeated whole, r²SCAN+rVV10's values differed by a median 0.013 eV (1%). But three of those searches ended with another path or site, and had values up to fourfold, or 1.5 eV, apart. RPBE has no dispersion term, so can put a state that dispersion binds, as it does a large adsorbed molecule, far too high. The methods' agreement is therefore also counted without it."}, {"for": ["OH"], "about": "Plane-wave PAW DFT on slabs in VASP 6.6.1, with no zero-point terms. A learned potential proposed the structures, r²SCAN+rVV10 converged them, and any other method is a single point on those. This sort of step hasn't been checked against measurements. Where 17 of our saddles' energies from the gas were set against experiments, mostly for small molecules on silicon and metals, r²SCAN+rVV10 was off by 0.38 eV on average (70% of their mean size), and too low in 16. On the same structures the error was 0.30 eV (55%) in rev-vdW-DF2, 0.28 eV (51%) in RPBE. These checks, and any counts of repeated searches, are from calculations in our DFT code, another code. On our DFT code's structures for 81 cases, VASP's barriers and energies differed from that code's by a mean 0.016 eV in r²SCAN+rVV10 (1.4% of their mean size), by 0.009 eV or less in HSE06-D3(BJ) and RPBE (under 1%), and by 0.031 eV in rev-vdW-DF2 (3%). In the 38 quickest of 64 cases that were repeated whole, r²SCAN+rVV10's values differed by a median 0.013 eV (1%). But three of those searches ended with another path or site, and had values up to fourfold, or 1.5 eV, apart. RPBE has no dispersion term, so can put a state that dispersion binds, as it does a large adsorbed molecule, far too high. The methods' agreement is therefore also counted without it. A value “on a cluster” is a hybrid's on the slab, corrected to the named method on a cluster that is cut from it, and so isn't independent of that hybrid's."}], "members": [{"member": "H", "note": "Its radical was aimed by rule, with no wider search.", "r²SCAN+rVV10": -0.02, "HSE06-D3(BJ)": 0.02, "rev-vdW-DF2": -0.01, "RPBE": 0.04}, {"member": "NH₂", "note": "Its own record lists a doubt. Its radical was aimed by rule, with no wider search. It takes a hydrogen bond from an OH neither at the path's start nor at its top saddle.", "r²SCAN+rVV10": -0.25, "HSE06-D3(BJ)": -0.22, "rev-vdW-DF2": -0.21, "RPBE": 0.14}, {"member": "O", "note": "Its radical was aimed by rule, with no wider search.", "r²SCAN+rVV10": -0.44, "HSE06-D3(BJ)": -0.21, "rev-vdW-DF2": -0.56, "RPBE": -0.33}, {"member": "OH", "note": "Its own record lists a doubt. In its adsorbed state the surface is already a radical, so the gas has begun to react.", "r²SCAN+rVV10": -1.73, "HSE06-D3(BJ)": -1.51, "rev-vdW-DF2": -1.65, "RPBE": -1.43, "ωB97M-V on a cluster": -1.54}], "agreement": {"margin": 0.03, "all methods but RPBE and ωB97M-V on a cluster": {"on_each_member's_sign": {"agree": 3, "disagree": 0, "too_close_to_tell": 1}, "on_each_pair's_order": {"agree": 5, "disagree": 0, "too_close_to_tell": 1}}, "all methods": {"on_each_member's_sign": {"agree": 2, "disagree": 1, "too_close_to_tell": 1}, "on_each_pair's_order": {"agree": 4, "disagree": 1, "too_close_to_tell": 1}}, "HSE06-D3(BJ) against r²SCAN+rVV10": {"on_each_member's_sign": {"agree": 3, "disagree": 0, "too_close_to_tell": 1}, "on_each_pair's_order": {"agree": 5, "disagree": 0, "too_close_to_tell": 1}, "mean_difference": 0.13, "mean_absolute_difference_as_percent_of_the_mean_size": 21.3, "mean_absolute_difference_in_changes_between_members_as_percent_of_their_mean_size": 14.7}, "rev-vdW-DF2 against r²SCAN+rVV10": {"on_each_member's_sign": {"agree": 3, "disagree": 0, "too_close_to_tell": 1}, "on_each_pair's_order": {"agree": 6, "disagree": 0}, "mean_difference": 0.0025, "mean_absolute_difference_as_percent_of_the_mean_size": 10.2, "mean_absolute_difference_in_changes_between_members_as_percent_of_their_mean_size": 11.8}, "RPBE against r²SCAN+rVV10": {"on_each_member's_sign": {"agree": 2, "disagree": 1, "too_close_to_tell": 1}, "on_each_pair's_order": {"agree": 5, "disagree": 1}, "mean_difference": 0.215, "mean_absolute_difference_as_percent_of_the_mean_size": 35.2, "mean_absolute_difference_in_changes_between_members_as_percent_of_their_mean_size": 22.2}}}, {"quantity": "the reaction energy, in eV", "methods_and_checks": [{"for": ["H", "NH₂", "O"], "about": "Plane-wave PAW DFT on slabs in VASP 6.6.1, with no zero-point terms. A learned potential proposed the structures, r²SCAN+rVV10 converged them, and any other method is a single point on those. This sort of step hasn't been checked against measurements. Where 17 of our saddles' energies from the gas were set against experiments, mostly for small molecules on silicon and metals, r²SCAN+rVV10 was off by 0.38 eV on average (70% of their mean size), and too low in 16. On the same structures the error was 0.30 eV (55%) in rev-vdW-DF2, 0.28 eV (51%) in RPBE. These checks, and any counts of repeated searches, are from calculations in our DFT code, another code. On our DFT code's structures for 81 cases, VASP's barriers and energies differed from that code's by a mean 0.016 eV in r²SCAN+rVV10 (1.4% of their mean size), by 0.009 eV or less in HSE06-D3(BJ) and RPBE (under 1%), and by 0.031 eV in rev-vdW-DF2 (3%). In the 38 quickest of 64 cases that were repeated whole, r²SCAN+rVV10's values differed by a median 0.013 eV (1%). But three of those searches ended with another path or site, and had values up to fourfold, or 1.5 eV, apart. RPBE has no dispersion term, so can put a state that dispersion binds, as it does a large adsorbed molecule, far too high. The methods' agreement is therefore also counted without it."}, {"for": ["OH"], "about": "Plane-wave PAW DFT on slabs in VASP 6.6.1, with no zero-point terms. A learned potential proposed the structures, r²SCAN+rVV10 converged them, and any other method is a single point on those. This sort of step hasn't been checked against measurements. Where 17 of our saddles' energies from the gas were set against experiments, mostly for small molecules on silicon and metals, r²SCAN+rVV10 was off by 0.38 eV on average (70% of their mean size), and too low in 16. On the same structures the error was 0.30 eV (55%) in rev-vdW-DF2, 0.28 eV (51%) in RPBE. These checks, and any counts of repeated searches, are from calculations in our DFT code, another code. On our DFT code's structures for 81 cases, VASP's barriers and energies differed from that code's by a mean 0.016 eV in r²SCAN+rVV10 (1.4% of their mean size), by 0.009 eV or less in HSE06-D3(BJ) and RPBE (under 1%), and by 0.031 eV in rev-vdW-DF2 (3%). In the 38 quickest of 64 cases that were repeated whole, r²SCAN+rVV10's values differed by a median 0.013 eV (1%). But three of those searches ended with another path or site, and had values up to fourfold, or 1.5 eV, apart. RPBE has no dispersion term, so can put a state that dispersion binds, as it does a large adsorbed molecule, far too high. The methods' agreement is therefore also counted without it. A value “on a cluster” is a hybrid's on the slab, corrected to the named method on a cluster that is cut from it, and so isn't independent of that hybrid's."}], "members": [{"member": "H", "note": "Its radical was aimed by rule, with no wider search.", "r²SCAN+rVV10": -0.11, "HSE06-D3(BJ)": 0.08, "rev-vdW-DF2": -0.1, "RPBE": -0.08}, {"member": "NH₂", "note": "Its own record lists a doubt. Its radical was aimed by rule, with no wider search. It takes a hydrogen bond from an OH neither at the path's start nor at its top saddle.", "r²SCAN+rVV10": -0.24, "HSE06-D3(BJ)": -0.24, "rev-vdW-DF2": -0.25, "RPBE": -0.26}, {"member": "O", "note": "Its radical was aimed by rule, with no wider search.", "r²SCAN+rVV10": -0.17, "HSE06-D3(BJ)": -0.01, "rev-vdW-DF2": -0.08, "RPBE": -0.15}, {"member": "OH", "note": "Its own record lists a doubt.", "r²SCAN+rVV10": -0.69, "HSE06-D3(BJ)": -0.65, "rev-vdW-DF2": -0.74, "RPBE": -0.72, "ωB97M-V on a cluster": -0.63}], "agreement": {"margin": 0.03, "all methods but RPBE and ωB97M-V on a cluster": {"on_each_member's_sign": {"agree": 2, "disagree": 1, "too_close_to_tell": 1}, "on_each_pair's_order": {"agree": 5, "disagree": 0, "too_close_to_tell": 1}}, "all methods": {"on_each_member's_sign": {"agree": 2, "disagree": 1, "too_close_to_tell": 1}, "on_each_pair's_order": {"agree": 5, "disagree": 0, "too_close_to_tell": 1}}, "HSE06-D3(BJ) against r²SCAN+rVV10": {"on_each_member's_sign": {"agree": 2, "disagree": 1, "too_close_to_tell": 1}, "on_each_pair's_order": {"agree": 6, "disagree": 0}, "mean_difference": 0.0975, "mean_absolute_difference_as_percent_of_the_mean_size": 32.2, "mean_absolute_difference_in_changes_between_members_as_percent_of_their_mean_size": 38.1}, "rev-vdW-DF2 against r²SCAN+rVV10": {"on_each_member's_sign": {"agree": 4, "disagree": 0}, "on_each_pair's_order": {"agree": 5, "disagree": 0, "too_close_to_tell": 1}, "mean_difference": 0.01, "mean_absolute_difference_as_percent_of_the_mean_size": 13.2, "mean_absolute_difference_in_changes_between_members_as_percent_of_their_mean_size": 24.3}, "RPBE against r²SCAN+rVV10": {"on_each_member's_sign": {"agree": 4, "disagree": 0}, "on_each_pair's_order": {"agree": 6, "disagree": 0}, "mean_difference": 0.0, "mean_absolute_difference_as_percent_of_the_mean_size": 8.3, "mean_absolute_difference_in_changes_between_members_as_percent_of_their_mean_size": 12.2}}}]}